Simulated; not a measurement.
{"formula": "Rb2Ge2O3", "space_group": "I2_13", "property": "refractive index and optical absorption", "method": {"name": "r²SCAN by independent particles, moved to HSE06's gap, without excitons, local fields, phonons or spin–orbit coupling", "program": "dft", "known_error": "In our tests on 54 crystals with direct gaps over 1.2 eV, it missed the refractive index measured below the gap by 3% on average, while Abbe numbers were about a quarter too high, and absorption near the edge was often only half the measured."}, "notes": ["The onsets share the error of HSE06's gap. In our tests on 31 oxides and halides of Zn, Cd, Ga, In, Ge, Sn or Sb, HSE06's gap was nearly always narrower than the measured one, by 0.55 eV on average.", "Coordinates of k are in the reciprocal axes of the conventional cell.", "The remaining notes are on the crystal's structure and ground state.", "The gap in r²SCAN is typically 20 to 30% too narrow, by our tests."], "caution": "Some of these results are doubtful; see the notes after them.", "values": {"refractive_index_at_long_wavelengths": 1.96, "electronic_permittivity": 3.85, "refractive_index_at_589_nm": 2.08, "abbe_number": null, "onset_of_direct_absorption_at_1_per_μm_eV": 2.58, "onset_above_band_gap_eV": 0.03, "onset_of_direct_absorption_at_10_per_μm_eV": 3.45, "direct_absorption_at_589_nm_per_μm": 0, "efficiency_of_an_ideal_solar_cell_0.5_μm_thick_by_direct_absorption_percent": 10.6}, "structure": {"cell": {"a": 8.284}, "sites": [["Rb", "8a", -0.0109, -0.0109, -0.0109], ["Ge", "8a", 0.224, 0.224, 0.224], ["O", "12b", 0.2386, 0, 0.25]], "relaxed_in": "r²SCAN", "starting_structure": "a guess, made by putting other elements into a known structure and scaling its cell"}, "ground_state": {"method": "r²SCAN", "program": "dft", "energy_above_hull_meV_per_atom": 54, "magnetic_order": "none"}, "notes_on_the_results": {"notes": ["Every transition is moved up by 0.50 eV, which makes the least direct gap 2.57 eV, as in HSE06. The band gap in HSE06 is 2.55 eV, and without phonons nothing is absorbed between the two.", "The transition across r²SCAN's least direct gap, at a point near k = (0.97, 0.01, 0), is allowed: its Kane energy 2|p|²/m is 4.04 eV, as a mean over polarisations. That is summed over the 3 transitions within about 0.03 eV of the lowest.", "Up to 10 eV, the mean ε₂, smoothed by 0.1 eV, has peaks of 4.1 at 5.0 eV and 2.5 at 9.2 eV.", "The index rises by 0.1854 from 656 to 486 nm, for an Abbe number of 5.9, which doesn't count, since the crystal absorbs at or near those wavelengths.", "Sunlight (AM1.5G) offers 5.6 mA/cm² above the band gap of 2.55 eV, of which a film 500 nm thick on a mirror, with no reflection at its front, absorbs 5.1. With only the radiative loss of a perfect absorber with that gap, a film's efficiency would be 10.6%.", "The remaining notes are on the crystal's structure and ground state.", "Learned potentials relaxed some other structures of this formula and put them higher, and DFT didn't calculate them, so one may still be lower."]}, "run_times": {"this_property": ["HSE06 single point with band energies (14 atoms, 32 k-points, bands at 2 k-points): 28 s on 16 vCPUs (Intel Xeon).", "r²SCAN single point with independent-particle optics (14 atoms, 4×4×4 k-mesh, 119 bands, k·p interpolation between the k-points): 34 s on 4 vCPUs (Intel Xeon).", "r²SCAN single point with independent-particle optics (14 atoms, 4×4×4 k-mesh, 1 k-point for the optics, 23 empty bands): 26 s on 4 vCPUs (Intel Xeon).", "Together these used 11 vCPU-minutes."]}}